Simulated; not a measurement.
{"formula": "CsLaSnBr6", "space_group": "P312", "property": "spin–orbit splittings at the band edges", "method": {"name": "r²SCAN with spin–orbit coupling", "program": "dft", "known_error": "In our tests on 11 semiconductors with no atom heavier than tellurium, r²SCAN's split-off energies were typically 5% under the measured ones (in Carrier and Wei, arXiv:cond-mat/0403409), while its gaps are usually too narrow, and its spin splittings have had only one test against measurement (Sakano et al., arXiv:1205.3005)."}, "notes": ["The bands, and so the gap, were made self-consistent with spin–orbit coupling, with no atom moved.", "Coordinates of k are in the reciprocal axes of the conventional cell.", "The remaining notes are on the crystal's structure and ground state.", "The gap of a halide in r²SCAN+rVV10 is typically 25 to 35% too narrow, by our tests.", "With spin–orbit coupling a gap in r²SCAN+rVV10 is usually too narrow, so it needn't be nearer the real one than the gap without."], "values": {"r²SCAN_gap_without_the_coupling_eV": 3.36, "r²SCAN_gap_with_the_coupling_eV": 3.25, "valence_top_at": "near k = (0.67, −0.33, 0.33)", "conduction_bottom_at": "near k = (0.67, −0.33, 0.25)", "valence_spin_splitting_meV": 40, "conduction_spin_splitting_meV": 46}, "structure": {"cell": {"a": 7.765, "c": 7.274}, "sites": [["Cs", "1a", 0, 0, 0], ["La", "1d", "1/3", "2/3", 0.5], ["Sn", "1f", "2/3", "1/3", 0.5], ["Br", "6l", 0.0022, 0.3876, 0.2641]], "relaxed_in": "r²SCAN+rVV10", "starting_structure": "a calculated one from the Alexandria database"}, "ground_state": {"method": "r²SCAN+rVV10", "program": "dft", "energy_above_hull_meV_per_atom": 80, "magnetic_order": "none"}, "notes_on_the_results": {"notes": ["Without the coupling, neither edge is a threefold level that lies clear of the other bands, so no split-off energy is given.", "Spins at the valence edge: the band's two branches lie 40 meV apart, with their spins along [0 0 1]. The edge is a valley away from the k-points at which time reversal makes them meet, so it has no linear coefficient. Of such points the band comes nearest to the edge at L, 72 meV lower, near which its branches part by 2αk, with α of 0.17 eV Å along [0 3 −1], 0.10 along [2 1 0], and next to nothing at right angles to both.", "Spins at the conduction edge: the band's two branches lie 46 meV apart, with their spins along [0 0 1]. The edge is a valley away from the k-points at which time reversal makes them meet, so it has no linear coefficient. Of such points the band comes nearest to the edge at L, 40 meV higher, near which its branches part by 2αk, with α of 0.08 eV Å roughly along [0 3 1], under 0.05 along [2 1 0], and next to nothing at right angles to both."]}, "run_times": {"this_property": ["r²SCAN single point, 2 runs (9 atoms): 6 s (36 k-points) and 8 s (5×5×5 k-mesh) on 4 vCPUs (AMD EPYC).", "r²SCAN single point with band energies, 3 runs (9 atoms, 36 k-points): from 8 s (bands at 18 k-points) to 16 s (bands at 30 k-points) on 4 vCPUs, summing to 38 s.", "r²SCAN+SOC single point with band energies (9 atoms, 36 k-points, with a search for the band edges over many further k-points): 33 s on 16 vCPUs (Intel Xeon).", "Together these used 12 vCPU-minutes."]}}